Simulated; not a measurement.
{"formula": "Ti4VPd", "space_group": "C2/m", "property": "relaxed structure and formation energy", "method": {"name": "r²SCAN", "program": "dft", "known_error": "On magnetic metals in our tests, it missed measured formation enthalpies by 0.08 eV per atom and volumes by 2% on average. Its competing phases and elements may have used any of our builds. Put on one zero, their energies agreed within 0.13 meV per atom in nine of ten, but about one magnetic run in fifty ended in another state."}, "notes": ["A learned potential took the relaxation's first steps, and DFT finished it. No distortion of lower symmetry was looked for, except any that an order of spins or orbitals brings, so the crystal may be unstable against one.", "The hull is built from a list of measured and predicted phases of these elements, in the same method. Most of those were relaxed by a learned potential and then loosely by DFT, which in a few left the potential's cell as it was.", "In our tests the cohesive energies of 22 transition metals missed by 0.4 eV per atom on average, and a compound carries its elements' errors in proportion.", "The states at the Fermi level are averaged over about 0.1 eV.", "A label such as Ti1 counts that element's sites, in the structure's order.", "The formation energy is relative to ω-Ti (lower in r²SCAN than its usual form), bcc V and fcc Pd (ferromagnetic in r²SCAN, unlike the real metal; the moments lower that metal by about 10 meV per Pd atom).", "Our list of phases has no other structure of this formula, so none was compared.", "r²SCAN can give a metal moments that are too large, or that the real one lacks, and can choose the wrong order."], "structure": {"cell": {"a": 10.392, "b": 3.142, "c": 6.213, "beta": 107.44}, "sites": [["Ti", "4i", 0.335, 0, 0.1657], ["Ti", "4i", 0.3367, 0, 0.6699], ["V", "2a", 0, 0, 0], ["Pd", "2c", 0, 0, 0.5]], "relaxed_in": "r²SCAN", "before_relaxation": {"source": "a calculated one from the Alexandria database", "space_group": "C2/m", "cell": {"a": 9.966, "b": 3.215, "c": 6.282, "beta": 108.98}, "sites": [["Ti", "4i", 0.3376, 0, 0.1631], ["Ti", "4i", 0.34, 0, 0.6782], ["V", "2a", 0, 0, 0], ["Pd", "2c", 0, 0, 0.5]]}}, "values": {"formation_energy_eV_per_atom": -0.24, "energy_above_hull_meV_per_atom": 0, "cohesive_energy_eV_per_atom": 4.82, "band_gap_eV": 0.0, "states_at_fermi_level_per_eV_per_atom": 0.64, "unenhanced_sommerfeld_coefficient_mJ_per_K2_per_mol_of_atoms": 1.5, "density_g_per_cm3": 5.98, "volume_Å3_per_atom": 16.13, "magnetic_order": "antiferromagnetic", "kind_of_order_is_decided_in_this_method": true, "net_moment_μB_per_formula_unit": 0.0, "dimensions_of_bonding": 3, "is_polar": false, "nearest_neighbours_Å": {"Ti–V": 2.73, "Ti–Pd": 2.75}, "neighbours": {"Ti1": "3 V (2 at 2.74 and 1 at 3.32 Å), 2 Pd at 2.75 Å and 9 Ti at 2.77 to 3.25 Å", "Ti2": "2 V at 2.73 Å, 2 Pd at 2.75 Å and 9 Ti at 2.79 to 3.25 Å", "V": "10 Ti (4 at 2.73, 4 at 2.74 and 2 at 3.32 Å), 2 Pd at 3.11 Å and 2 V at 3.14 Å", "Pd": "8 Ti at 2.75 Å, 2 V at 3.11 Å and 2 Pd at 3.14 Å"}, "lowest_mixture_of_other_formulas": [{"formula": "Ti2VPd", "space_group": "P4/mmm", "share_of_atoms": 0.667, "formation_energy_eV_per_atom": -0.352, "structure_is_from": "OQMD"}, {"formula": "Ti", "share_of_atoms": 0.333}], "energy_above_that_mixture_meV_per_atom": -5}, "run_times": {"relaxation_and_ground_state": ["The learned potential PET-OMat, first guess at the structure, which DFT may not use (6 atoms): 9 s on 4 vCPUs (AMD EPYC).", "r²SCAN single point, 3 runs (6 atoms): from 13 s (108 k-points, spin-polarised) to 26 s (525 k-points, spin-polarised, light settings) on 4 vCPUs (AMD EPYC), summing to 53 s.", "r²SCAN single point, 18 runs (spin-polarised): from 8 s (6 atoms, 640 k-points, light settings) to 3.8 min (24 atoms, 320 k-points) on 16 vCPUs (AMD EPYC), summing to 12 min.", "r²SCAN relaxation, 4 runs (spin-polarised): from 18 s (6 atoms, 432 k-points, 6 steps) to 2.1 min (24 atoms, 108 k-points, 6 steps) on 16 vCPUs (AMD EPYC), summing to 3.5 min.", "r²SCAN single point with band energies (12 atoms, 640 k-points, bands at 604 k-points, spin-polarised): 1.9 min on 16 vCPUs (AMD EPYC).", "Together these used 4.8 vCPU-hours."]}}